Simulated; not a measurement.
{"series": "A free film of monoclinic (P2₁/c) Hf0.5Zr0.5O2 with (111) faces, 3 layers of cations thick, at its crystal's own lattice, with both faces ended alike", "what_changes": "the ending", "about": "These values are gathered from the members' own records, and the series may have further members that aren't given here. A pair of members is compared in the methods that have both. The methods disagree on it if two put it in opposite orders, each by more than any stated margin, and it's otherwise too close to tell if one is within that margin. Signs are counted likewise. A percentage is null where the mean size is within the margin. Agreement between methods doesn't show that they're right.", "quantities": [{"quantity": "the film's gap, in eV", "methods_and_checks": [{"for": ["bare"], "about": "Single points, in VASP unless another code is named, on r²SCAN+rVV10 structures that the learned potential PET-MAD searched, at 0 K with static nuclei. One-shot HSE06 is HSE06's energy and levels on r²SCAN+rVV10's orbitals, without self-consistency. The crystals' ionisation energies in HSE06, one-shot or self-consistent, against 9 from photoemission on oxides and GaN: 7% off on average (our mark is 10%), and 3 are too large in size; the changes between them are 71% off (mark 50%), and 24 of 27 go the right way. This missed our marks. A search with twice the effort, from another seed, found a lower form, by over 0.02 J/m², in 0 of 40 bare films that keep their phase. The largest gain was 0.00 J/m², or 0% of their mean surface energy. The records give the forms so found, but a film with no such start may have missed as much. One-shot gaps are wider than self-consistent ones by 10% in TiO2, 32% in CeO2, and within 5% of them in our other compounds that had both."}, {"for": ["4 × (H2O taken up) on each face"], "about": "Single points, in VASP unless another code is named, on r²SCAN+rVV10 structures that the learned potential PET-MAD searched, at 0 K with static nuclei. One-shot HSE06 is HSE06's energy and levels on r²SCAN+rVV10's orbitals, without self-consistency. The crystals' ionisation energies in HSE06, one-shot or self-consistent, against 9 from photoemission on oxides and GaN: 7% off on average (our mark is 10%), and 3 are too large in size; the changes between them are 71% off (mark 50%), and 24 of 27 go the right way. This missed our marks. A search with twice the effort, from another seed, found a lower form, by over 0.02 J/m², in 3 of 34 films with an ending or moved ions that keep their phase. The largest gain was 0.09 J/m², or 8% of their mean surface energy. The records give the forms so found, but a film with no such start may have missed as much. With hydrogen on the faces, the levels depend on which of several nearly tied arrangements is lowest. In 33 of our first 94 watered films with several forms, those within 0.1 eV of each other differed by over 0.5 eV in the vacuum's step, and by up to 1.9 eV, or 30% of an ionisation energy. One-shot gaps are wider than self-consistent ones by 10% in TiO2, 32% in CeO2, and within 5% of them in our other compounds that had both."}, {"for": ["4 × (O replaced by 2 F) on each face"], "about": "Single points, in VASP unless another code is named, on r²SCAN+rVV10 structures that the learned potential PET-MAD searched, at 0 K with static nuclei. One-shot HSE06 is HSE06's energy and levels on r²SCAN+rVV10's orbitals, without self-consistency. The crystals' ionisation energies in HSE06, one-shot or self-consistent, against 9 from photoemission on oxides and GaN: 7% off on average (our mark is 10%), and 3 are too large in size; the changes between them are 71% off (mark 50%), and 24 of 27 go the right way. This missed our marks. A search with twice the effort, from another seed, found a lower form, by over 0.02 J/m², in 3 of 34 films with an ending or moved ions that keep their phase. The largest gain was 0.09 J/m², or 8% of their mean surface energy. The records give the forms so found, but a film with no such start may have missed as much. One-shot gaps are wider than self-consistent ones by 10% in TiO2, 32% in CeO2, and within 5% of them in our other compounds that had both."}], "members": [{"member": "bare", "r²SCAN+rVV10": 4.3, "one-shot HSE06": 5.51, "HSE06": 5.41}, {"member": "4 × (H2O taken up) on each face", "r²SCAN+rVV10": 4.6, "one-shot HSE06": 5.81, "HSE06": 5.71}, {"member": "4 × (O replaced by 2 F) on each face", "note": "It was cut through a plane of cations, which left at least one face grooved or stepped, with its outer plane only partly filled. Its layers here are equal groups of cations in order of their heights as cut, and one may span two planes. It's so thin that our marks say little about its phase. It lies on another cut of the crystal than the one that breaks the fewest bonds, on which it ended higher or left its phase. Like films may lie on either cut, and a difference between them can be mainly due to that. The bare film that its change counts from lies on another cut of the crystal, so that change includes rearranging the film from one cut to the other. Its cut leaves two unlike faces.", "r²SCAN+rVV10": 4.97, "one-shot HSE06": 6.24, "HSE06": 6.13}], "agreement": {"margin": 0.05, "all methods": {"on_each_member's_sign": {"agree": 3, "disagree": 0}, "on_each_pair's_order": {"agree": 3, "disagree": 0}}, "one-shot HSE06 against r²SCAN+rVV10": {"on_each_member's_sign": {"agree": 3, "disagree": 0}, "on_each_pair's_order": {"agree": 3, "disagree": 0}, "mean_difference": 1.23, "mean_absolute_difference_as_percent_of_the_mean_size": 26.6, "mean_absolute_difference_in_changes_between_members_as_percent_of_their_mean_size": 9.0}, "HSE06 against r²SCAN+rVV10": {"on_each_member's_sign": {"agree": 3, "disagree": 0}, "on_each_pair's_order": {"agree": 3, "disagree": 0}, "mean_difference": 1.13, "mean_absolute_difference_as_percent_of_the_mean_size": 24.4, "mean_absolute_difference_in_changes_between_members_as_percent_of_their_mean_size": 7.5}}}, {"quantity": "the crystal's ionisation energy through the film's faces, as their mean, in eV", "methods_and_checks": [{"for": ["bare"], "about": "Single points, in VASP unless another code is named, on r²SCAN+rVV10 structures that the learned potential PET-MAD searched, at 0 K with static nuclei. One-shot HSE06 is HSE06's energy and levels on r²SCAN+rVV10's orbitals, without self-consistency. The crystals' ionisation energies in HSE06, one-shot or self-consistent, against 9 from photoemission on oxides and GaN: 7% off on average (our mark is 10%), and 3 are too large in size; the changes between them are 71% off (mark 50%), and 24 of 27 go the right way. This missed our marks. A search with twice the effort, from another seed, found a lower form, by over 0.02 J/m², in 0 of 40 bare films that keep their phase. The largest gain was 0.00 J/m², or 0% of their mean surface energy. The records give the forms so found, but a film with no such start may have missed as much. One-shot gaps are wider than self-consistent ones by 10% in TiO2, 32% in CeO2, and within 5% of them in our other compounds that had both."}, {"for": ["4 × (H2O taken up) on each face"], "about": "Single points, in VASP unless another code is named, on r²SCAN+rVV10 structures that the learned potential PET-MAD searched, at 0 K with static nuclei. One-shot HSE06 is HSE06's energy and levels on r²SCAN+rVV10's orbitals, without self-consistency. The crystals' ionisation energies in HSE06, one-shot or self-consistent, against 9 from photoemission on oxides and GaN: 7% off on average (our mark is 10%), and 3 are too large in size; the changes between them are 71% off (mark 50%), and 24 of 27 go the right way. This missed our marks. A search with twice the effort, from another seed, found a lower form, by over 0.02 J/m², in 3 of 34 films with an ending or moved ions that keep their phase. The largest gain was 0.09 J/m², or 8% of their mean surface energy. The records give the forms so found, but a film with no such start may have missed as much. With hydrogen on the faces, the levels depend on which of several nearly tied arrangements is lowest. In 33 of our first 94 watered films with several forms, those within 0.1 eV of each other differed by over 0.5 eV in the vacuum's step, and by up to 1.9 eV, or 30% of an ionisation energy. One-shot gaps are wider than self-consistent ones by 10% in TiO2, 32% in CeO2, and within 5% of them in our other compounds that had both."}, {"for": ["4 × (O replaced by 2 F) on each face"], "about": "Single points, in VASP unless another code is named, on r²SCAN+rVV10 structures that the learned potential PET-MAD searched, at 0 K with static nuclei. One-shot HSE06 is HSE06's energy and levels on r²SCAN+rVV10's orbitals, without self-consistency. The crystals' ionisation energies in HSE06, one-shot or self-consistent, against 9 from photoemission on oxides and GaN: 7% off on average (our mark is 10%), and 3 are too large in size; the changes between them are 71% off (mark 50%), and 24 of 27 go the right way. This missed our marks. A search with twice the effort, from another seed, found a lower form, by over 0.02 J/m², in 3 of 34 films with an ending or moved ions that keep their phase. The largest gain was 0.09 J/m², or 8% of their mean surface energy. The records give the forms so found, but a film with no such start may have missed as much. One-shot gaps are wider than self-consistent ones by 10% in TiO2, 32% in CeO2, and within 5% of them in our other compounds that had both."}], "members": [{"member": "bare", "r²SCAN+rVV10": 7.29, "one-shot HSE06": 8.02, "HSE06": 7.98}, {"member": "4 × (H2O taken up) on each face", "r²SCAN+rVV10": 6.33, "one-shot HSE06": 7.06, "HSE06": 7.04}, {"member": "4 × (O replaced by 2 F) on each face", "note": "It was cut through a plane of cations, which left at least one face grooved or stepped, with its outer plane only partly filled. Its layers here are equal groups of cations in order of their heights as cut, and one may span two planes. It's so thin that our marks say little about its phase. It lies on another cut of the crystal than the one that breaks the fewest bonds, on which it ended higher or left its phase. Like films may lie on either cut, and a difference between them can be mainly due to that. The bare film that its change counts from lies on another cut of the crystal, so that change includes rearranging the film from one cut to the other. Its cut leaves two unlike faces.", "r²SCAN+rVV10": 9.07, "one-shot HSE06": 9.8, "HSE06": 9.9}], "agreement": {"margin": 0.05, "all methods": {"on_each_member's_sign": {"agree": 3, "disagree": 0}, "on_each_pair's_order": {"agree": 3, "disagree": 0}}, "one-shot HSE06 against r²SCAN+rVV10": {"on_each_member's_sign": {"agree": 3, "disagree": 0}, "on_each_pair's_order": {"agree": 3, "disagree": 0}, "mean_difference": 0.73, "mean_absolute_difference_as_percent_of_the_mean_size": 9.7, "mean_absolute_difference_in_changes_between_members_as_percent_of_their_mean_size": 0.0}, "HSE06 against r²SCAN+rVV10": {"on_each_member's_sign": {"agree": 3, "disagree": 0}, "on_each_pair's_order": {"agree": 3, "disagree": 0}, "mean_difference": 0.743, "mean_absolute_difference_as_percent_of_the_mean_size": 9.8, "mean_absolute_difference_in_changes_between_members_as_percent_of_their_mean_size": 5.1}}}, {"quantity": "the mean surface stress, in N/m", "methods_and_checks": [{"for": ["bare"], "about": "Single points, in VASP unless another code is named, on r²SCAN+rVV10 structures that the learned potential PET-MAD searched, at 0 K with static nuclei. One-shot HSE06 is HSE06's energy and levels on r²SCAN+rVV10's orbitals, without self-consistency. It hasn't been checked against measurements. A search with twice the effort, from another seed, found a lower form, by over 0.02 J/m², in 0 of 40 bare films that keep their phase. The largest gain was 0.00 J/m², or 0% of their mean surface energy. The records give the forms so found, but a film with no such start may have missed as much."}, {"for": ["4 × (H2O taken up) on each face", "4 × (O replaced by 2 F) on each face"], "about": "Single points, in VASP unless another code is named, on r²SCAN+rVV10 structures that the learned potential PET-MAD searched, at 0 K with static nuclei. One-shot HSE06 is HSE06's energy and levels on r²SCAN+rVV10's orbitals, without self-consistency. It hasn't been checked against measurements. A search with twice the effort, from another seed, found a lower form, by over 0.02 J/m², in 3 of 34 films with an ending or moved ions that keep their phase. The largest gain was 0.09 J/m², or 8% of their mean surface energy. The records give the forms so found, but a film with no such start may have missed as much."}], "members": [{"member": "bare", "r²SCAN+rVV10": 3.35}, {"member": "4 × (H2O taken up) on each face", "r²SCAN+rVV10": 0.3}, {"member": "4 × (O replaced by 2 F) on each face", "note": "It was cut through a plane of cations, which left at least one face grooved or stepped, with its outer plane only partly filled. Its layers here are equal groups of cations in order of their heights as cut, and one may span two planes. It's so thin that our marks say little about its phase. It lies on another cut of the crystal than the one that breaks the fewest bonds, on which it ended higher or left its phase. Like films may lie on either cut, and a difference between them can be mainly due to that. The bare film that its change counts from lies on another cut of the crystal, so that change includes rearranging the film from one cut to the other. Its cut leaves two unlike faces.", "r²SCAN+rVV10": 0.03}]}]}